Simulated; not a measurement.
{"formula": "ZnSnAs2", "space_group": "I-42d", "property": "the elastic constants, and the bulk, shear and Young's moduli, in a hybrid", "method": {"name": "small strains in a hybrid, starting from the crystal as relaxed in r²SCANh", "program": "dft", "run_in": "r²SCANh", "as_run": ["The DFT code strained the relaxed crystal in r²SCANh. Its stresses are corrected for a coarse k-mesh by runs of r²SCAN."], "in_general": "The crystal is strained slightly along each independent direction, in the hybrid that relaxed it and its own magnetic order. Each cell's atoms are relaxed on a coarse k-mesh, and r²SCAN's change of stress on a fine one corrects for that, except in a magnetic or correlated insulator, or where a strain nearly closes r²SCAN's gap. The moduli are Hill's means at 0 K. The DFT code relaxes the crystal and each strained cell's atoms, and gives the stresses. Our own scripts combine them and fit the constants."}, "notes": ["The DFT code strained the relaxed crystal in r²SCANh. Its stresses are corrected for a coarse k-mesh by runs of r²SCAN."], "values": {"bulk_modulus_in_GPa": 64, "shear_modulus_in_GPa": 37, "Young's_modulus_in_GPa": 93}, "structure": {"cell": {"a": 5.855, "c": 11.737}, "sites": [["Zn", "4a", 0, 0, 0], ["Sn", "4b", 0, 0, 0.5], ["As", "8d", 0.2284, 0.25, 0.125]], "relaxed_in": "r²SCANh", "starting_structure": "a measured one from the Crystallography Open Database"}, "notes_on_the_results": {"notes": ["Elastic constants in GPa (atoms relaxed under strains of about 1%, x along a and y in the plane of a and b): C₁₁ = 96.3, C₁₂ = 47.9, C₁₃ = 47.7, C₃₃ = 98.8, C₄₄ = 48.4, C₆₆ = 48.2.", "A polycrystal, by Hill's mean: bulk modulus 64.2 GPa, shear modulus 36.9 GPa, Young's modulus 93.0 GPa, Poisson's ratio 0.26.", "Held at the hybrid's lattice and not its own, and with its atoms relaxed, r²SCAN gives a bulk modulus of 63.9 GPa and a shear modulus of 35.8 GPa."]}, "run_times": {"this_calculation": ["r²SCAN relaxation in a fixed cell for the elastic constants, 5 runs (8 atoms, 12×12×12 k-mesh): from 94 s (3 steps) to 6.7 min (6 steps) on 16 vCPUs (AMD EPYC), summing to 22 min.", "r²SCANh relaxation in a fixed cell for the elastic constants, 4 runs (8 atoms, 75 k-points, 2 steps): 2.0 to 6.6 min each on 16 vCPUs (AMD EPYC), summing to 16 min.", "r²SCAN single point for the elastic constants, 4 runs (8 atoms, 75 k-points): 6 to 8 s each on 4 vCPUs (AMD EPYC), summing to 29 s.", "r²SCAN single point for the elastic constants, 4 runs (8 atoms, 12×12×12 k-mesh): 22 to 41 s each on 16 vCPUs (AMD EPYC), summing to 2.0 min.", "Together these used 11 vCPU-hours."]}}